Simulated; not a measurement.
{"formula": "ScMgPdSn", "space_group": "F-43m", "property": "orbital make-up of the electronic states", "method": {"name": "r²SCAN, with Löwdin's projections of the states", "program": "our DFT code", "known_error": "In our tests on 61 crystals, our DFT code and VASP agreed within 0.05 eV on a centre and 1 point on a share nine times in ten, but another choice of orbitals often changes a share by 10 to 60% of itself, and typically moves a centre by 0.1 eV, or by 0.3 for an early metal's d and 0.7 for a metal's p."}, "notes": ["Our DFT code projects the states on free atoms' orbitals, made orthogonal by Löwdin's method, and our own script averages over energy, so counts and shares are approximate.", "A shell's centre is the mean energy of the middle 80% of its filled states, over all its element's atoms, and its marks are the means around their 10% and 90% points. Its count includes its share of the bonds, so a formally empty shell has one too.", "Energies are from the Fermi level, and states are counted down to −12 eV, or −17 for Sc 3d, Sn 5s and Sn 5p. A shell may have gaps between its marks, so its centre is a mean and needn't be a level. Weight in a distant band can pull a mark far out, and the centre too.", "Densities of states are of both spins, and are converged to about 5%, except beside narrow peaks and in dips. Those at the Fermi level are averaged over about 0.1 eV, so beside a steep edge they take in its tail.", "The rest of the states lies in shells that aren't named, such as most elements' outer s, or in no orbital, as between the atoms. Most metals' empty p shells aren't projected on, so their neighbours' counts and shares take in part of that weight.", "The d shell of Sc is wide enough to take in part of the neighbours' states, so its weight in the filled states and at the Fermi level can be too high.", "These states are calculated without spin–orbit coupling, which would split Sn 5p."], "values": {"filled_shells": {"Sc 3d": {"electrons_per_atom": 2.0, "centre_eV": -2.2, "lower_mark_eV": -5.3, "upper_mark_eV": -0.4}, "Pd 4d": {"electrons_per_atom": 9.5, "centre_eV": -3.17, "lower_mark_eV": -4.1, "upper_mark_eV": -1.9}, "Sn 5s": {"electrons_per_atom": 1.5, "centre_eV": -8.15, "lower_mark_eV": -9.2, "upper_mark_eV": -3.3}, "Sn 5p": {"electrons_per_atom": 3.6, "centre_eV": -3.16, "lower_mark_eV": -5.3, "upper_mark_eV": -0.9}}, "states_at_the_fermi_level_per_eV_per_atom": 0.35, "mean_states_per_eV_per_atom_in_ranges_from_the_fermi_level": {"−1.5 to 0 eV": 0.41, "−0.3 to 0 eV": 0.29, "0 to 0.3 eV": 0.45, "0 to 1.5 eV": 0.72}, "shares_at_the_fermi_level_percent": {"Sc 3d": 48, "Sn 5p": 19, "Pd 4d": 11, "Sn 5s": 1, "the rest": 21}, "states_at_the_fermi_level_per_eV_per_atom_of_its_element": {"Sc 3d": 0.69, "Pd 4d": 0.15, "Sn 5s": 0.012, "Sn 5p": 0.27}}, "structure": {"cell": {"a": 6.764}, "sites": [["Sc", "4a", 0, 0, 0], ["Mg", "4b", 0.5, 0.5, 0.5], ["Pd", "4c", 0.25, 0.25, 0.25], ["Sn", "4d", 0.75, 0.75, 0.75]], "relaxed_in": "r²SCAN", "starting_structure": "a calculated one from the Alexandria database"}, "ground_state": {"method": "r²SCAN", "program": "our DFT code", "energy_above_hull_meV_per_atom": 95, "magnetic_order": "none"}, "notes_on_the_results": {"notes": ["Within 1.5 eV of the Fermi level the density of states, per eV and atom and averaged over about 0.1 eV, is highest (1.83) at +1.20 eV. It stays above half of that from +1.02 to +1.48 eV. Within 1.5 eV of the Fermi level it is lowest (0.23) at +0.45 eV."]}, "run_times": {"this_property": ["Our DFT code, r²SCAN single point with density of states (4 atoms, 9×9×9 k-mesh, 17×17×17 k-mesh for the density of states): 18 s on 4 vCPUs (Intel Xeon)."]}}